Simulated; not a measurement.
{"formula": "Al2SbAs", "space_group": "P-4m2", "property": "barrier to an ion's migration", "of": {"ion": "Al", "charge": 3, "mechanism": "vacancy", "path": "the easiest that leads in all three directions"}, "method": {"name": "r²SCAN+rVV10 in a supercell, on paths from nudged elastic bands in the learned potential PET-MAD", "program": "The DFT code, with UPET 0.3.1 and ASE 3.30 for the paths"}, "notes": ["The barrier is the least energy, above the lowest form of one isolated vacancy, at which the hops that were found join into one network in three directions. The energy to make the vacancy, its binding to other defects, and zero-point motion are left out.", "The supercell has 64 atoms and repeats every 11.8 Å, with the crystal's lattice held. The vacancy is made by removing Al³⁺, against a uniform background charge, so no polaron goes with it. A real vacancy may take a lower charge than that.", "The potential's own values and the size corrections come from structures that the learned potential PET-MAD relaxed and DFT didn't. The potential was trained on r²SCAN, and has no notion of charge.", "Each energy has its own size correction, for the strain between the defect and its periodic copies, which the potential finds in a cell of 256 atoms. By a sum over point charges, the charge's interaction with its copies makes the barrier too high by about 1.3 eV divided by the static permittivity, which wasn't calculated.", "Fixed settings of the search for hops, unless a run says otherwise: BFGS relaxes the defect's forms to 0.015 eV/Å or for 150 steps, whichever comes first. A band starts with 5 to 9 images between its ends, and has springs of 1 eV/Å² and the improved tangent. FIRE moves it to 0.3 eV/Å or for 25 steps, and then, with its top image climbing and looser limits for the others, to 0.04 eV/Å or for 80 steps. A band that passes a resting place is split there. A top image that hasn't settled is then moved on its own, by BFGS. A hop is given up if its ends relax to other places, if over 0.12 eV/Å is left on its top image, or if an atom jumps over 2.2 Å between images. In a larger cell BFGS relaxes each form and saddle to 0.01 eV/Å or for 110 steps, with a saddle kept from moving along its band. Any band still running 120 minutes into the search is stopped, and so is any relaxation at 180 minutes.", "Fixed settings of DFT's correction of a hop: it takes up to 10 quasi-Newton steps, which start from the potential's force constants and move no atom over 0.2 Å. They end once the next is predicted to change the energy by under 0.02 eV, or 0.06 after the last that is allowed, and that change is added. A saddle whose first forces reach 0.15 eV/Å (rms) is also tested by a step off it, if any step is left.", "The values leave out spin–orbit coupling.", "The remaining notes are on the crystal's structure and ground state.", "Without spin–orbit coupling, a narrow gap in r²SCAN+rVV10 of a compound of Sb, Te, Hg or Tl can be too wide as well as too narrow.", "With spin–orbit coupling a gap in r²SCAN+rVV10 is usually too narrow, so it needn't be nearer the real one than the gap without."], "caution": "Some of these results are doubtful; see the notes after them.", "structure": {"cell": {"a": 4.177, "c": 5.92}, "sites": [["Al", "2g", 0, 0.5, 0.2692], ["Sb", "1a", 0, 0, 0], ["As", "1c", 0.5, 0.5, 0.5]], "relaxed_in": "r²SCAN+rVV10", "starting_structure": "an ordered model of a disordered alloy, made by putting other elements into a structure from the Materials Project or the Crystallography Open Database and relaxing it with the learned potential PET-OMat"}, "values": {"barrier_in_all_three_directions_eV": 1.84, "hops_calculated_in_DFT": [{"between": "two Al sites", "length_Å": 4.35, "direction": "along ⟨111⟩", "saddle_above_the_lowest_form_eV": 1.56}, {"between": "two Al sites", "length_Å": 4.02, "direction": "along ⟨111⟩", "saddle_above_the_lowest_form_eV": 1.84}], "neighbours_of_the_moving_ion": {"at_the_limiting_saddle": "1 As at 2.36 Å, 1 more As at 2.83 Å and 2 Sb at 2.87 to 2.92 Å", "nearest_other_atom_there": "As at 3.11 Å", "nearest_As_there_had_they_not_moved": "2.00 Å", "nearest_As_when_it_is_on_its_lattice_site": "2 at 2.50 Å"}, "size_correction_in_the_barrier_eV": 0.04, "by_the_learned_potential_alone": {"barrier_in_all_three_directions_eV": 1.77, "energies_along_the_limiting_hop_without_size_correction_eV": [0.0, 0.36, 1.45, 1.73, 1.6, 1.48, 1.01, 0.25, 0.01], "limiting_hop_bows_by_Å": 0.8}}, "ground_state": {"method": "r²SCAN+rVV10", "program": "dft", "energy_above_hull_meV_per_atom": 37, "magnetic_order": "none"}, "notes_on_the_results": {"notes": ["On the potential's vacancy and saddle, r²SCAN+rVV10 found forces of 0.36 eV/Å (rms). Relaxing them in r²SCAN+rVV10 moved atoms by up to 0.37 Å. That took 1 step for the vacancy and 4 steps for the saddle.", "The easiest path, which crosses the crystal along a, or along a like direction in a separate row, takes 1.28 eV without a size correction, by a calculation that rests partly on structures which only the potential relaxed.", "In the supercell the potential has 1.44 eV for the saddle that limits its own easiest path, and on the same structures, with no atom moved, a second potential, PET-OMat, has 1.30 eV.", "The search follows a limited number of forms and hops, and can miss a lower path. Of 6 candidate hops, 5 were followed to a saddle."]}, "run_times": {"this_property": ["The learned potential PET-MAD, relaxations and nudged elastic bands for a vacancy's hops (63 atoms, at least 5 paths, minima and saddles relaxed again with 255 atoms): 5.0 min on 16 vCPUs (AMD EPYC).", "The learned potential PET-MAD, finite-difference Hessian to precondition DFT's steps, 3 runs (63 atoms): 35 to 44 s each on 4 vCPUs (Intel Xeon), summing to 1.9 min.", "r²SCAN+rVV10 single point, 11 runs (63 atoms, 1 k-point, charged cell): 14 to 27 s each on 4 vCPUs (AMD EPYC), summing to 4.2 min.", "Together these used 1.7 vCPU-hours."]}}